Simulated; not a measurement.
{"formula": "BaRu4Sb12", "space_group": "Im-3", "property": "electric field gradients and quadrupole couplings", "method": {"name": "r²SCAN", "program": "dft", "known_error": "In our tests on 74 crystals, 83 quadrupole couplings of various elements lay typically 10% from the measured ones, and within 25% four times in five, though small ones can be far off."}, "notes": ["The gradients are for atoms at rest. Vzz is the tensor's principal value of largest size. A coupling is the size of eQVzz/h, for the isotope's tabulated quadrupole moment Q (Stone, IAEA, INDC(NDS)-0833, 2021).", "Spin–orbit coupling is left out, which can move the gradients at and beside Sb. In our tests it moved some heavy elements' by next to nothing, and Bi's in Bi₂Se₃ by over half."], "caution": "Some of these results are doubtful; see the notes after them.", "values": {"sites": {"Ba": {"Vzz_1e21_V_per_m2": 0.0}, "Ru": {"Vzz_1e21_V_per_m2": 4.67, "asymmetry": 0.0, "isotope": "101Ru", "quadrupole_coupling_size_MHz": 52.0, "highest_NQR_line_MHz": 15.6}, "Sb": {"Vzz_1e21_V_per_m2": -18.1, "asymmetry": 0.58, "Vzz_axis": "along ⟨100⟩", "isotope": "121Sb", "quadrupole_coupling_size_MHz": 238, "highest_NQR_line_MHz": 67.4}}}, "structure": {"cell": {"a": 9.378}, "sites": [["Ba", "2a", 0, 0, 0], ["Ru", "8c", 0.25, 0.25, 0.25], ["Sb", "24g", 0, 0.1596, 0.3444]], "relaxed_in": "r²SCAN", "starting_structure": "a calculated one from the Materials Project"}, "ground_state": {"method": "r²SCAN", "program": "dft", "energy_above_hull_meV_per_atom": 0, "magnetic_order": "none"}, "notes_on_the_results": {"notes": ["By Löwdin's projections, Sb's p orbital along the axis of Vzz holds 1.17 electrons, and the two across it 1.03 each on average. These counts move charge from anions to cations, so they compare only between sites with like neighbours, and to about 0.03 electron. In our tests an imbalance of under 0.2 electron followed the gradient poorly.", "At Ru, a coarser mesh of k-points may change the gradient by up to a quarter, or by 0.04 × 10²¹ V/m² where it is small.", "The remaining notes are on the crystal's structure and ground state.", "The ground state's Fermi level lies about 1.1 eV below a gap of about 0.5 eV, with 2 holes between them for every 17 atoms."]}, "run_times": {"this_property": ["r²SCAN single point with electric field gradients (17 atoms, 8×8×8 k-mesh): 12 s on 16 vCPUs (AMD EPYC).", "r²SCAN single point with electric field gradients (17 atoms, 6×6×6 k-mesh): 19 s on 4 vCPUs (AMD EPYC).", "r²SCAN single point (17 atoms, 6×6×6 k-mesh): 37 s on 4 vCPUs (AMD EPYC).", "Together these used 6.9 vCPU-minutes."]}}